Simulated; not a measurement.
{"material": "Fm-3m LaS(100) on P6₃/mmc Dy(10-10)", "family": "joints between two conductors", "design": {"substrate": "Dy", "film": "LaS", "fit": 1}, "method": "One abrupt interface between two stoichiometric slabs in vacuum, at 0 K, with the film strained to the substrate. Indices are on the axes of each space group's standard setting. Each crystal was relaxed beforehand in r²SCAN+rVV10 in VASP. The learned potential PET-MAD ranked its faces and endings, and with D3 chose the arrangement, and but for magnetic metals and some other magnets set the film's thinning and inner displacements and each slab's far face, which DFT holds as they are. r²SCAN+rVV10 in our DFT code (PAW, 480 eV, dipole correction) relaxed up to 6 Å on each side of the interface, and the same atoms of each slab alone, for up to three pairs of endings. The values are those of the pair with the highest work of separation less the cost of its two cuts, which is the potential's less what the bare slabs gain in DFT.", "check_against_measurements": {"summary": "The works were compared with published values for 30 pairs. The 6 pairs of solid elements, whose values rest on estimated surface energies, were 0.27 J/m² off (root mean square), but the 24 of a metal on a carbide, nitride or boride, mostly measured as liquid drops and then raised by 28% (the median by which the solid metals' calculated surface energies exceed their liquids' measured surface tensions), were 1.3 J/m² too high on average, and their differences hardly beat predicting none (1.15 against 1.26 J/m²). The work functions of 41 faces, nearly all of elements, were 0.31 eV off, and 0.11 eV too low on average. Works between other compounds, and the distance, are unchecked. About a fifth of the library was added after this comparison: most of its magnets, ordered alloys and semimetals, every crystal of over 24 atoms, and those with Pr, Nd or a noble gas.", "properties": {"work of separation": {"bar": "missed, with an error in a change of 1.18 J/m², against a bar of 0.45 and 1.44 for predicting no change", "least_change_taken_as_resolved": "1.45 J/m²"}, "contact potential": {"bar": "missed, with an error in a change of 0.41 eV, against a bar of 0.30 and 0.82 for predicting no change", "least_change_taken_as_resolved": "0.45 eV"}}}, "warnings": ["The 4f electrons of Dy are held in the core, as for a trivalent atom, by pslibrary's PAW files with an added f projector that was set by agreement with VASP.", "Nothing tests how far the two crystals would react in time, or whether this interface could be grown. Other faces, endings or oxygen contents can give very different values."], "caution": "Some of these results are doubtful; see the notes after them.", "substrate": {"formula": "Dy", "space_group": "P6_3/mmc", "lattice_lengths_A": [3.62, 3.62, 5.563], "face": "(10-10)", "cells_in_the_ending": 1, "outer_planes_before_relaxing": "Dy, Dy at 1.0 Å", "bare_work_function_eV": 3.47}, "film": {"formula": "LaS", "space_group": "Fm-3m", "lattice_lengths_A": [5.866, 5.866, 5.866], "face": "(100)", "cells_in_the_ending": 1, "outer_planes_before_relaxing": "LaS, LaS at 2.9 Å", "on_the_relaxed_bare_face": "each element's outermost atom lies at a depth of 0.0 Å for S and 0.3 Å for La", "note": "The lattice lengths are the unstrained crystal's, and the bare levels the strained film's.", "bare_work_function_eV": 2.03}, "fit": "6 cells of LaS(100) on 5 of Dy(10-10), with [01-3] along [2-423], in 100.7 Å² and 88 atoms; the film is strained by +0.0% and −2.4% in the plane and +0.6% along its normal", "values": {"work_of_separation_J_per_m2": 1.37, "shortest_distance_across_A": 2.77, "contact_potential_eV": -1.44}, "standard_errors": {}, "definitions": {"work_of_separation_J_per_m2": "The energy to part the interface into two relaxed slabs, with the film still strained.", "shortest_distance_across_A": "The shortest distance between an atom of the substrate and one of the film.", "contact_potential_eV": "The film's work function less the substrate's, on the bare faces that join."}, "search": ["the learned potential PET-MAD, with D3's dispersion, relaxed 32 placings, and has a work of separation of 1.33 J/m² for this one", "Dy ends, before relaxing and in one cell of its face, in Dy, Dy at 1.0 Å", "LaS ends, before relaxing and in one cell of its face, in LaS, LaS at 2.9 Å", "the potential has no spin, and was given Y in place of Dy"], "other_endings": [], "bonding": "shortest distance across 2.77 Å (S–Dy, the film's atom first); contacts within 1.17 times their covalent radii and 0.7 Å of both atoms' shortest: S–Dy 6.0 per nm² at 2.77–2.90 Å, La–Dy 3.0 per nm² at 3.47–3.81 Å", "structure": {"cell_A": [[-7.24, 5.563, 0.0], [-3.62, -11.127, 0.0], [0.0, 0.0, 35.84]], "symbols": "Dy Dy Dy Dy Dy Dy Dy Dy Dy Dy Dy Dy Dy Dy Dy Dy Dy Dy Dy Dy Dy Dy Dy Dy Dy Dy Dy Dy Dy Dy Dy Dy Dy Dy Dy Dy Dy Dy Dy Dy La S La S La S La S La S La S La S La S La S La S La S La S La S La S La S La S La S La S La S La S La S La S La S La S", "substrate_atoms": 40, "positions_from_the_learned_potential_A": [[-5.44, -1.39, 6.86], [-3.64, -4.18, 7.97], [-3.63, -1.39, 9.94], [-5.43, -4.18, 11.03], [-5.43, -1.39, 13.08], [-7.23, -4.2, 14.14], [-3.62, -1.23, 16.11], [-5.13, -3.9, 17.35], [-5.44, 4.17, 6.86], [-3.64, 1.39, 7.97], [-7.25, -6.96, 9.94], [-5.43, 1.39, 11.03], [-9.04, -6.88, 13.19], [-7.11, 1.43, 14.09], [-7.23, -6.95, 16.22], [-5.74, 1.13, 17.34], [-1.82, -1.39, 6.86], [-7.26, 1.39, 7.97], [-7.25, 4.17, 9.94], [-1.81, -4.18, 11.03], [-1.79, -1.4, 13.23], [-3.76, -4.21, 14.09], [-7.49, 4.28, 17.1], [-1.82, -4.13, 16.46], [-5.44, -6.96, 6.86], [-3.64, -9.74, 7.97], [-3.63, -6.96, 9.94], [-1.81, 1.39, 11.03], [-5.45, -7.02, 13.18], [-3.64, 1.42, 14.14], [-3.36, -7.03, 17.1], [-2.19, 1.68, 17.43], [-9.06, -1.39, 6.86], [-7.26, -4.18, 7.97], [-7.25, -1.39, 9.94], [-9.05, -4.18, 11.03], [-9.07, -1.38, 13.22], [-3.62, -9.72, 14.52], [-7.25, -1.53, 16.11], [-8.67, -4.45, 17.44], [-6.33, 0.46, 28.73], [-3.61, -0.46, 28.98], [-3.61, -0.46, 25.92], [-6.33, 0.47, 25.91], [-6.32, 0.48, 22.97], [-3.62, -0.48, 22.92], [-3.57, -0.61, 19.92], [-6.25, 0.56, 20.04], [-8.14, -5.1, 28.73], [-5.42, -6.02, 28.98], [-5.42, -6.03, 25.92], [-8.14, -5.1, 25.91], [-8.13, -5.08, 23.01], [-5.43, -6.04, 22.96], [-5.52, -6.11, 19.99], [-8.14, -4.97, 20.12], [-2.71, -6.95, 28.73], [-7.23, -2.32, 28.98], [-7.23, -2.32, 25.92], [-2.71, -6.95, 25.91], [-2.71, -6.94, 22.96], [-7.23, -2.29, 22.93], [-7.27, -2.18, 19.94], [-2.79, -6.93, 19.98], [-4.52, -3.24, 28.73], [-1.8, -4.17, 28.98], [-1.8, -4.17, 25.92], [-4.52, -3.24, 25.91], [-4.53, -3.26, 22.97], [-1.8, -4.17, 22.86], [-1.81, -4.17, 19.76], [-4.61, -3.34, 20.04], [-0.9, -1.39, 28.73], [-5.42, 3.25, 28.98], [-5.42, 3.25, 25.92], [-0.9, -1.39, 25.91], [-0.9, -1.4, 22.96], [-5.42, 3.26, 22.96], [-5.33, 3.33, 19.99], [-0.82, -1.4, 19.98], [-6.33, -8.81, 28.73], [-3.61, -9.73, 28.98], [-3.61, -9.73, 25.92], [-6.33, -8.81, 25.91], [-6.34, -8.83, 23.01], [-3.61, -9.73, 23.03], [-3.62, -9.73, 20.13], [-6.33, -8.93, 20.12]], "relaxed_positions_A": [[-5.44, -1.39, 6.86], [-3.64, -4.18, 7.97], [-3.63, -1.39, 9.94], [-5.43, -4.18, 11.03], [-5.43, -1.39, 13.08], [-7.25, -4.2, 14.06], [-3.59, -1.2, 16.03], [-5.1, -3.89, 17.22], [-5.44, 4.17, 6.86], [-3.64, 1.39, 7.97], [-7.25, -6.96, 9.94], [-5.43, 1.39, 11.03], [-9.04, -6.88, 13.17], [-7.01, 1.41, 14.02], [-7.23, -6.95, 16.07], [-5.76, 1.12, 17.22], [-1.82, -1.39, 6.86], [-7.26, 1.39, 7.97], [-7.25, 4.17, 9.94], [-1.81, -4.18, 11.03], [-1.78, -1.44, 13.24], [-3.85, -4.2, 14.02], [-7.55, 4.27, 17.07], [-1.81, -4.17, 16.24], [-5.44, -6.96, 6.86], [-3.64, -9.74, 7.97], [-3.63, -6.96, 9.94], [-1.81, 1.39, 11.03], [-5.45, -7.03, 13.16], [-3.62, 1.42, 14.06], [-3.31, -7.04, 17.07], [-2.23, 1.75, 17.34], [-9.06, -1.39, 6.86], [-7.26, -4.18, 7.97], [-7.25, -1.39, 9.94], [-9.05, -4.18, 11.03], [-9.08, -1.35, 13.24], [-3.62, -9.73, 14.51], [-7.28, -1.58, 16.03], [-8.63, -4.52, 17.34], [-6.33, 0.47, 28.63], [-3.62, -0.46, 28.89], [-3.62, -0.46, 25.82], [-6.33, 0.47, 25.81], [-6.32, 0.49, 22.86], [-3.62, -0.48, 22.82], [-3.59, -0.6, 19.79], [-6.26, 0.56, 19.95], [-8.14, -5.09, 28.63], [-5.43, -6.02, 28.89], [-5.43, -6.02, 25.82], [-8.14, -5.09, 25.81], [-8.14, -5.07, 22.9], [-5.43, -6.03, 22.88], [-5.5, -6.11, 19.93], [-8.14, -4.98, 20.02], [-2.71, -6.95, 28.63], [-7.24, -2.31, 28.89], [-7.24, -2.31, 25.82], [-2.71, -6.95, 25.81], [-2.72, -6.94, 22.85], [-7.23, -2.29, 22.82], [-7.27, -2.17, 19.79], [-2.78, -6.93, 19.92], [-4.52, -3.24, 28.63], [-1.81, -4.17, 28.89], [-1.81, -4.17, 25.82], [-4.52, -3.24, 25.81], [-4.53, -3.26, 22.86], [-1.81, -4.17, 22.77], [-1.81, -4.17, 19.71], [-4.6, -3.33, 19.95], [-0.9, -1.39, 28.63], [-5.43, 3.25, 28.89], [-5.43, 3.25, 25.82], [-0.9, -1.38, 25.81], [-0.9, -1.39, 22.85], [-5.42, 3.27, 22.88], [-5.35, 3.34, 19.93], [-0.84, -1.41, 19.92], [-6.33, -8.8, 28.63], [-3.62, -9.73, 28.89], [-3.62, -9.73, 25.82], [-6.33, -8.8, 25.81], [-6.34, -8.82, 22.9], [-3.62, -9.73, 22.9], [-3.62, -9.73, 19.99], [-6.33, -8.91, 20.02]], "largest_force_eV_per_A": 0.064}, "notes_on_the_results": {"known_limit": "Where our DFT code holds a lanthanide's 4f shell in the core, it uses pslibrary's PAW files with an added f projector. That projector was set by agreement with VASP, so a repeat in VASP isn't wholly independent. "}, "run_times": ["structure search with the learned potential PET-MAD and D3 (88 atoms): 130 s on 16 vCPUs (AMD EPYC).", "r²SCAN+rVV10 relaxation of a slab in our DFT code, 3 runs (40 to 88 atoms): 57 to 255 s each on 16 vCPUs (AMD EPYC, Intel Xeon).", "r²SCAN+rVV10 single point of a slab in our DFT code, 3 runs (40 to 88 atoms): 61 to 345 s each on 16 vCPUs (AMD EPYC)."]}